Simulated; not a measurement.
{"formula": "Mg3In2Sn", "space_group": "P4/mmm", "property": "optical response and colour of a metal", "method": {"name": "r²SCAN", "program": "dft", "known_error": "In our tests on 21 metals, its reflectance near 633 nm missed the measured one by 4 percentage points in the median, but by 19 to 28 in copper, TiN and AuAl₂, and in an earlier test by 38 in VN."}, "notes": ["The spectrum is that of independent particles, without local fields or spin–orbit coupling. The free electrons' damping isn't calculated, but taken as 0.1 eV. The transitions between bands are smeared by 0.1 eV, and their lifetimes, which would smooth peaks and dips, are left out.", "A reflectance is a flat surface's at normal incidence, and the colour is that of its mirror reflection in daylight. They and ε are means over polarisations. The film is free-standing and has that mean ε, and the sunlight is AM1.5G. The sphere is far smaller than the wavelength, and a value for a range is a mean over photon energy.", "The lowest plasmon is taken as the first energy at which ε₁ rises through zero with an ε₂ under 2, or under 5 if that zero is sharp. The strongest peak of energy loss can lie far higher. Over 8 eV ε₁ often grazes zero, so the plasmon can be many eV wide, and another zero could have counted. Its energy hasn't been tested against measurement."], "structure": {"cell": {"a": 3.244, "c": 13.071}, "sites": [["Mg", "1a", 0, 0, 0], ["Mg", "2g", 0, 0, 0.3308], ["In", "2h", 0.5, 0.5, 0.1658], ["Sn", "1d", 0.5, 0.5, 0.5]], "relaxed_in": "r²SCAN", "starting_structure": "a calculated one from the Alexandria database"}, "values": {"unscreened_plasma_energy_of_free_electrons_eV": 8.94, "least_unscreened_plasma_energy_over_polarisations_eV": 7.36, "polarisation_of_plasmon_and_onset": "across c", "lowest_plasmon_eV": 11.96, "interband_onset_eV": null, "reflectance_percent": {"450 nm": 83, "550 nm": 84, "633 nm": 77, "650 nm": 75}, "permittivity_at_633_nm": {"ε1": -20, "ε2": 41}, "interband_ε2": {"0.5 eV": 49, "0.75 eV": 24, "1 eV": 28, "1.25 eV": 23, "1.5 eV": 11, "2 eV": 38, "3 eV": 7.8, "5 eV": 1.5}, "plasmonic_quality_−ε1/ε2_at_633_nm": 0.5, "colour_CIELAB": {"L*": 93, "a*": -3, "b*": 0, "C*": 3}, "sunlight_absorbed_by_an_opaque_piece_percent": 17, "daylight_through_a_10_nm_film_percent": 11, "width_of_hyperbolic_range_eV": 0.18, "absorption_of_a_small_sphere_in_water_um2_per_um3": {"400 to 700 nm": 6.3, "700 to 1350 nm": 2.8}, "mean_interband_ε2_from_800_to_2500_nm": 25}, "ground_state": {"method": "r²SCAN", "program": "dft", "energy_above_hull_meV_per_atom": 68, "magnetic_order": "none"}, "notes_on_the_results": {"notes": ["The free electrons' plasma energy is 8.94 eV (9.6 across c and 7.4 along c). The plasmon is given for light polarised across c, where the crystal conducts best. With the transitions between bands, the lowest plasmon lies at 11.96 eV, where that polarisation's ε₁ rises through zero and ε₂, with the free electrons' part, is 0.09.", "Up to 8 eV, the mean ε₂ of the transitions between bands has local peaks of 39 at 1.1 eV and 40 at 2.0 eV. For light polarised across c, the ε₂ of the transitions between bands is already over 1 at 0.3 eV, the lowest energy that is looked at, so no onset is given. A clear window, in which it stays under 1 just above the plasmon, is looked for only where the plasmon lies under 5 eV.", "At 633 nm, depending on the polarisation, it reflects 79% across c and 72% along c, a contrast of 8 points by the unrounded values.", "Between 0.5 and 5 eV, a small sphere of it in water absorbs with its most prominent peak at 1.52 eV, where its cross-section for each volume is 10 μm² per μm³ and ε is −3.3 + 5.9i for the polarisation that absorbs most. By 5 eV that cross-section has risen further, to 76. The sphere's plasmon needs ε₁ near −3.5 and a small ε₂.", "From 1.59 eV to 1.77 eV the crystal is hyperbolic: ε₁ is negative for one polarisation and positive for another, and in both larger in size than ε₂. The loss matters least at 1.64 eV, where ε is −32 + 17i across c and 14 + 7.0i along c. Its lower end is set by the positive ε₁, and just beyond it ε is 4.3 + 5.5i along c. Its upper end is set by the positive ε₁, and just beyond it ε is 34 + 35i along c."]}, "run_times": {"this_property": ["r²SCAN single point with independent-particle optics (6 atoms, 484 k-points, 242-point k-mesh for the optics, 77 bands, k·p interpolation between the k-points): 99 s on 4 vCPUs (AMD EPYC)."]}}